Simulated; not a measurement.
{"formula": "C18H16N2S3", "space_group": "C2/c", "property": "Bader charges", "method": {"name": "r²SCAN+rVV10, with Bader's analysis of the density", "program": "our DFT code", "known_error": "In our tests on over 100 crystals, our DFT code's and VASP's mean charges of an element differed by 0.01 e in the median, and by about 0.3 e at most, in perchlorates, where our DFT code's match a calculation with all the electrons."}, "notes": ["Sites are numbered by element in the order of the structure's list, and are given only where an element's atoms differ by 0.05 e or more.", "A Bader charge is not an oxidation state: in a salt it's usually smaller, and in an alloy it also counts how the atoms share the space.", "Our own script averages the atoms' charges, and gives any maximum of the density on a bond between two like atoms of a non-metal or metalloid to those atoms.", "The remaining notes are on the crystal's structure and ground state.", "In a crystal of molecules, the gap in r²SCAN+rVV10 was typically 35 to 45% narrower than by G₀W₀ in our tests."], "values": {"mean_charges_e": {"C": 0.07, "H": 0.06, "N": -1.28, "S": 0.14}, "charges_of_unlike_sites_e": {"C1": -0.08, "C2": 0.04, "C3": 0.54, "C4": -0.24, "C5": 0.46, "C6": -0.01, "C7": -0.03, "C8": -0.03, "C9": -0.04, "S1": -0.03, "S2": 0.22}, "mean_basin_volumes_Å3": {"C": 10.1, "H": 6.5, "N": 15.1, "S": 24.6}}, "structure": {"cell": {"a": 30.809, "b": 4.893, "c": 11.081, "beta": 110.59}, "sites": [["C", "8f", 0.0475, 0.015, 0.319], ["C", "8f", 0.0472, 0.1132, 0.9436], ["C", "8f", 0.0861, 0.3097, 0.9993], ["C", "8f", 0.1398, 0.3533, 0.6356], ["C", "8f", 0.1464, 0.4265, 0.5199], ["C", "8f", 0.1672, 0.1573, 0.7188], ["C", "8f", 0.1811, 0.298, 0.4871], ["C", "8f", 0.2012, 0.0301, 0.6835], ["C", "8f", 0.208, 0.099, 0.5686], ["H", "8f", 0.0147, 0.2229, 0.928], ["H", "8f", 0.0465, 0.1421, 0.7481], ["H", "8f", 0.0492, 0.0468, 0.5144], ["H", "8f", 0.0791, 0.1325, 0.3362], ["H", "8f", 0.1615, 0.1053, 0.807], ["H", "8f", 0.1859, 0.3527, 0.3977], ["H", "8f", 0.223, 0.1253, 0.2455], ["H", "8f", 0.2345, -0.0063, 0.543], ["N", "8f", 0.1157, 0.3808, 0.946], ["S", "4e", 0, 0.252, 0.25], ["S", "8f", 0.0933, 0.4654, 0.1477]], "relaxed_in": "r²SCAN+rVV10", "starting_structure": "a measured one from the Crystallography Open Database"}, "ground_state": {"method": "r²SCAN+rVV10", "program": "our DFT code", "energy_above_hull_meV_per_atom": 165, "magnetic_order": "none"}, "run_times": {"this_property": ["Our DFT code, r²SCAN+rVV10 single point with Bader charges (78 atoms, 48 k-points): 72 s on 16 vCPUs (Intel Xeon)."]}}